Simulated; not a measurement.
{"formula": "ZrNi4Ru", "space_group": "F-43m", "property": "magnetocrystalline anisotropy and orbital moments", "method": {"name": "r²SCAN with spin–orbit coupling, by second variation with a local stand-in for r²SCAN's exchange–correlation kernel in the spins' response", "program": "dft", "known_error": "We haven't tested its orbital moments against measurements."}, "notes": ["Orbital moments are means over a site's atoms, within atomic spheres, in second variation, and positive where parallel to the atom's spin.", "The finest k-mesh has 512 points, with 54 empty bands and a smearing of 0.1 eV.", "The remaining notes are on the crystal's structure and ground state.", "r²SCAN can give a metal moments that are too large, or that the real one lacks, and can choose the wrong order."], "caution": "The crystal's structure or ground state is in some doubt; see the notes after the results.", "structure": {"cell": {"a": 6.721}, "sites": [["Zr", "4a", 0, 0, 0], ["Ni", "16e", 0.6238, 0.6238, 0.6238], ["Ru", "4c", 0.25, 0.25, 0.25]], "relaxed_in": "r²SCAN", "starting_structure": "a calculated one from the Alexandria database"}, "values": {"anisotropy_constant_MJ_per_m3": null, "spin_magnetisation_T": 0.43, "orbital_moments_μB": {"spins along a": {"Zr": -0.005, "Ni": 0.032, "Ru": 0.063}}}, "ground_state": {"method": "r²SCAN", "program": "dft", "energy_above_hull_meV_per_atom": 57, "magnetic_order": "ferromagnetic"}, "notes_on_the_results": {"notes": ["Spin–orbit coupling is added to the collinear state by second variation. In r²SCAN the spin moments within atomic spheres are Zr −0.19, Ni 0.57, Ru 1.11 μB.", "The crystal and its order are cubic, so to second order in the coupling no direction is favoured. The fourth-order constant that is left isn't calculated. In a metal it is usually some hundredths of a MJ/m³, but can be much more where an atom has a large orbital moment.", "The remaining notes are on the crystal's structure and ground state.", "The ground state leaves out spin–orbit coupling, which is strong on Ru, and can change or remove the moments, and with them the order and any gap."]}, "run_times": {"this_property": ["r²SCAN single point with force-theorem magnetic anisotropy (6 atoms, 8×8×8 k-mesh, spin-polarised): 76 s on 4 vCPUs (Intel Xeon)."]}}